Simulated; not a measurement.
{"formula": "EuMg2Sb2", "space_group": "P-3m1", "property": "phonon spectrum", "method": {"name": "harmonic phonons by finite displacements in r²SCAN+rVV10", "program": "The DFT code for the forces and phonopy 4.13 for the interpolation, with our own scripts for the force constants and sums", "known_error": "In our tests of r²SCAN on magnetic insulators, mostly with a U, the highest optical frequency at Γ, without any longitudinal shift, was typically 1% from the measured one and at worst 35% (17 crystals), and the entropy, which lacks the spins' part, up to 22% too low (4)."}, "notes": ["The force constants are from frozen waves at 4 distinct wavevectors, on a superlattice that is at least 9 Å across.", "The band gap in r²SCAN+rVV10 is too small for Born charges, so the LO–TO splitting is left out near Γ, and the top of each band of modes may be too low. So may the highest frequency, and any gap between the bands may be too wide or not be real.", "On a superlattice under 10 Å across the displacements may be off by 5% or more, since it has few of the long waves on which they rest.", "The sums over the modes are given whether or not the crystal survives to each temperature, and leave out anharmonicity, thermal expansion and the spins' part.", "An instability between the calculated wavevectors could be missed, as could a weak one to a uniform strain.", "The Debye temperature is that of a Debye spectrum with the same mean frequency, and can lie far from the usual one, which rests on the sound waves.", "The dispersion's lines are in the reciprocal axes of the conventional cell, and run from Γ up to the wave that doubles the primitive cell. A point with * is interpolated, which is least sure for the lowest branches, and can make a real mode imaginary. On a superlattice under 10 Å across, a low mode with * can be off by half or more, as one was in our test of HfVGe. Without the LO–TO splitting, its longitudinal modes may be too low at ζ = 0, and any interpolated point is less sure.", "The values leave out spin–orbit coupling.", "The remaining notes are on the crystal's structure and ground state.", "r²SCAN can make the volume of a compound of divalent Eu 5% too small.", "r²SCAN puts europium's filled 4f states too high, so the real gap may be much wider than r²SCAN's.", "With spin–orbit coupling a gap in r²SCAN+rVV10 is usually too narrow, so it needn't be nearer the real one than the gap without.", "r²SCAN+rVV10 can choose the wrong magnetic order, or give one to a crystal that really has none."], "caution": "Some of these results are doubtful; see the notes after them.", "values": {"has_imaginary_modes": false, "highest_frequency_cm-1": 276, "optical_frequencies_at_gamma_cm-1": [81, 81, 91, 91, 107, 124, 219, 225, 225, 233, 241, 241], "frequencies_at_zone_boundary_cm-1": {"A": [44, 44, 61, 61, 74, 78, 98, 98, 134, 221, 225, 225, 240, 240, 244], "L": [53, 54, 73, 87, 94, 97, 104, 128, 128, 198, 202, 215, 238, 256, 276], "M": [64, 70, 72, 72, 87, 100, 111, 124, 130, 197, 202, 215, 238, 254, 268]}, "dispersion_cm-1": {"(ζ, 0, 0)": {"ζ = 0": [0, 0, 0, 81, 81, 91, 91, 107, 124, 219, 225, 225, 233, 241, 241], "ζ = 1/8*": [23, 26, 43, 82, 84, 90, 91, 107, 124, 209, 223, 226, 236, 240, 247], "ζ = 1/4*": [43, 48, 74, 80, 87, 93, 93, 112, 126, 199, 217, 220, 240, 246, 256], "ζ = 3/8*": [57, 65, 74, 74, 90, 98, 105, 120, 128, 195, 208, 216, 239, 251, 265], "ζ = 1/2": [64, 70, 72, 72, 87, 100, 111, 124, 130, 197, 202, 215, 238, 254, 268]}, "(ζ, ζ, 0)": {"ζ = 0": [0, 0, 0, 81, 81, 91, 91, 107, 124, 219, 225, 225, 233, 241, 241], "ζ = 1/6*": [46, 60, 75, 79, 91, 94, 95, 113, 125, 196, 212, 223, 239, 251, 255], "ζ = 1/4*": [61, 71, 72, 84, 98, 103, 106, 118, 125, 191, 199, 226, 243, 256, 258], "ζ = 1/3*": [68, 68, 68, 92, 105, 105, 110, 120, 120, 191, 191, 229, 250, 254, 254], "ζ = 1/2": [64, 70, 72, 72, 87, 100, 111, 124, 130, 197, 202, 215, 238, 254, 268]}, "(0, 0, ζ)": {"ζ = 0": [0, 0, 0, 81, 81, 91, 91, 107, 124, 219, 225, 225, 233, 241, 241], "ζ = 1/8*": [14, 14, 22, 78, 78, 93, 93, 105, 125, 220, 225, 225, 234, 240, 240], "ζ = 1/4*": [27, 27, 42, 72, 72, 95, 95, 99, 128, 220, 225, 225, 239, 240, 240], "ζ = 3/8*": [38, 38, 60, 65, 65, 90, 97, 97, 132, 221, 225, 225, 240, 240, 243], "ζ = 1/2": [44, 44, 61, 61, 74, 78, 98, 98, 134, 221, 225, 225, 240, 240, 244]}}, "density_of_states": {"bin_width_cm-1": 20, "percent_of_modes": [0, 1, 7, 16, 16, 11, 9, 0, 0, 7, 7, 10, 11, 4]}, "mean_frequency_cm-1": 145, "mean_frequency_by_element_cm-1": {"Eu": 79, "Mg": 216, "Sb": 107}, "debye_temperature_of_the_mean_frequency_K": 278, "widest_gap_cm-1": 55, "branch_groups": [{"branches": 9, "range_cm-1": [0, 134], "kinetic_energy_percent": {"Sb": 60, "Eu": 33}}, {"branches": 6, "range_cm-1": [189, 276], "kinetic_energy_percent": {"Mg": 90}}], "zero_point_energy_meV_per_atom": 26.9, "vibrational_free_energy_meV_per_atom": {"50 K": 26, "100 K": 21, "200 K": -2, "298 K": -37, "600 K": -185, "1000 K": -442}, "vibrational_entropy_J_per_K_mol_atoms": {"50 K": 5.5, "100 K": 14.8, "200 K": 28.9, "298 K": 38.1, "600 K": 55.1, "1000 K": 67.7}, "isochoric_heat_capacity_J_per_K_mol_atoms": {"50 K": 9.7, "100 K": 17.3, "200 K": 22.4, "298 K": 23.7, "600 K": 24.6, "1000 K": 24.8}, "isochoric_specific_heat_at_298_K_J_per_g_K": 0.267, "mean_on_site_force_constant_N_per_m": {"Eu": 61, "Mg": 70, "Sb": 98}, "rms_displacement_along_one_axis_at_298_K_Å": {"Eu": 0.103, "Mg": 0.109, "Sb": 0.095}, "rms_displacement_along_one_axis_at_0_K_Å": {"Eu": 0.039, "Mg": 0.06, "Sb": 0.039}, "rms_displacement_by_axis_at_298_K_Å": {"Eu": {"c": 0.101, "perpendicular to c": 0.104}, "Mg": {"c": 0.111, "perpendicular to c": 0.108}, "Sb": {"c": 0.096, "perpendicular to c": 0.095}}}, "measured": ["The measured heat capacity is about 23.5 J/(K·mol of atoms), at 300 K, by calorimetry (Pakhira et al., arXiv:2204.05261, 2022).", "A measured heat capacity is at constant pressure, and so tends to lie above one at constant volume. It also includes any share of the spins and of the conduction electrons.", "Measured: heat capacity 118 J/(mol K), or 23.5 J/(K·mol of atoms) (trigonal CaAl2Si2-type, single crystal, 300 K, heat capacity).", "Measured: heat capacity 118 J/(mol K) (trigonal CaAl2Si2-type, single crystal, 300 K, heat capacity)."], "structure": {"cell": {"a": 4.684, "c": 7.655}, "sites": [["Eu", "1a", 0, 0, 0], ["Mg", "2d", "1/3", "2/3", 0.3695], ["Sb", "2d", "1/3", "2/3", 0.7487]], "relaxed_in": "r²SCAN+rVV10", "starting_structure": "a measured one from the Crystallography Open Database"}, "ground_state": {"method": "r²SCAN+rVV10", "program": "dft", "energy_above_hull_meV_per_atom": 0, "magnetic_order": "antiferromagnetic", "kind_of_order_is_decided_in_this_method": false}, "notes_on_the_results": {"notes": ["With so small a gap the electrons are smeared by 0.15 eV, as a metal's are, which can put some of them across it.", "The zone's boundary is listed only where a wave doubles the cell. The softest mode there has 54% of its kinetic energy on Eu and 41% on Sb, and moves the atoms mostly perpendicular to c. Eu moves furthest.", "The forces are those of its calculated antiferromagnetic order at 0 K.", "The remaining notes are on the crystal's structure and ground state.", "The magnetic order is undecided, since the lowest states are too close to rank with confidence."]}, "run_times": {"this_property": ["r²SCAN+rVV10 single point, 23 runs (spin-polarised): from 64 s (10 atoms, 432 k-points) to 3.4 min (20 atoms, 216 k-points) on 16 vCPUs (AMD EPYC), summing to 54 min.", "phonopy, phonon spectrum and thermal properties from given force constants (5 atoms): 1 s on 4 vCPUs (Intel Xeon).", "phonopy, phonon density of states from given force constants (5 atoms): 2 s on 4 vCPUs (Intel Xeon).", "phonopy, phonon dispersion from given force constants (5 atoms): 1 s on 4 vCPUs (Intel Xeon).", "Together these used 14 vCPU-hours."]}}